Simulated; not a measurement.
{"material": "amorphous SiO₂", "defect": "Gd in place of Si", "method": "These results are calculated by density functional theory, in the hybrid HSE06 unless a key names another functional. The film is modelled by 6 periodic cells, with no surface, which were chosen from 12 for a low energy, a wide gap and few dangling bonds. First the learned potential PET-MAD-S 1.6 quenched them from the melt at about 80 K/ps, with springs to keep hot anions from pairing. r²SCAN then aged each by keeping whichever of over 100 local disturbances lowered it, and r²SCAN+rVV10 relaxed it to zero stress. Plain r²SCAN then relaxed its atoms once more. Each site is a random Si atom of a cell. The film only relaxes about the defect, and isn't melted or annealed with it, so an impurity that was there during growth may be bonded otherwise. Our plane-wave PAW DFT code relaxed each charge at fixed volume and spin, first in r²SCAN (500 eV) from distorted starts and from the neighbouring charges' structures, and then in HSE06 (450 eV) from the best of those, at the k-point (¼, ¼, ¼), with Γ too for the band edges. Spin–orbit coupling and zero-point motion are left out. Charged cells have Kumagai and Oba's correction, and vertical levels that of Gake et al., both in our own code, with the film's dielectric constants from perturbation theory in r²SCAN, at Γ in one to three of its cells.", "known_error": "In our tests, mostly on vacancies, H and main-group guests in oxides and nitrides, a site's thermodynamic level in HSE06 moved by 0.05 eV in VASP at the same structures (root mean square), by 0.2 in a cell four times as large, and by 0.2 with 60% more starts, which moved a mean of six sites by 0.1. Most hardly moved, and a few by 1 eV or more. Those starts moved HSE06's vertical levels by 0.4 eV, and formation energies in both HSE06 and r²SCAN by 0.2, apart from two sites in Si₃N₄. Where we compared them, HSE06's gaps of such cells lay from about 1.5 eV under measured ones (SiO₂ and AlN) to about 1 over (Nb₂O₅), so whether a level near an edge is in a real film's gap isn't settled.", "check_against_measurements": "In HSE06, eleven vertical levels in amorphous oxides were 0.9 eV from measured absorption, photoemission and detrapping energies (root mean square), which misses our bar of 0.6, though an absorption also has the attraction that these leave out. The error in a change was 1.2 eV, against 2.1 for predicting none. HSE06's thermodynamic levels in two silicate glasses failed against redox potentials in melts: under 80% of pairs were in order, and changes were worse than predicting none. A melt compensates each charge and these cells don't, and the errors follow the defect's charge, by about 1 eV for each unit.", "warnings": ["Where a relaxed state has an unpaired hole on the film's anions, its spin was only tried parallel to the 4f shell's.", "Some of these results are doubtful; see the notes after them."], "definitions": "A level is the Fermi level at which two relaxed charges are equal in energy, whatever barrier lies between them. A vertical level keeps the atoms of its first charge, and has no attraction between electron and hole. Each method's edges are its own highest filled and lowest empty levels of the same cell with nothing added. They can be tail states, and they and the film's own traps can lie on the miscoordinated atoms that a fast quench leaves. U is the level at which a charge gains an electron less that at which it loses one. It is given only at sites where every carrier is on or beside the defect, and the spin on the Gd changes in both steps with no bond between anions made or broken, so its mean needn't be the difference of the mean levels. A carrier counts as spread if under about half of it lies in a sphere of 15 atoms' volume. So small a cell can't hold a shallow, hydrogen-like state. A state with no unpaired electron is spin-restricted. Each method has its own state of each charge, which is the lowest that it found, except that one with a spread carrier has to be 0.7 eV lower to count, and one with a carrier trapped elsewhere 0.5 eV. Charges that weren't tried can be lower, as the film itself can trap further carriers. A bond is any contact within 0.45 Å of the covalent radii's sum that no third atom bridges at over 80°. Formation energies have the Fermi level at the method's own valence edge, and exchange atoms with hcp Gd and Si. They leave out what the glass itself gained, where undoing the defect shows a gain. If the Gd held all the change, its formal valence would be the charge plus 4. An atom's spin or share is that in its Voronoi cell.", "charges_tried": ["0", "−1"], "site": "5 of 6", "place_angstrom": [2.52, 4.12, 8.73], "bonds_of_the_Si_that_was_there_in_r2scan": "O at 1.60, O at 1.62, O at 1.63, O at 1.64 Å", "the_host_cells_atoms_by_number_of_bonds_in_r2scan": {"O": {"2": 72}, "Si": {"4": 36}}, "structure_before_relaxing_made_from_the_r2scan_host": {"lattice_angstrom": [[11.877, -0.06, -0.297], [-0.068, 11.385, -0.465], [-0.317, -0.476, 11.243]], "positions_angstrom": {"O1": [5.76, 6.25, 10.24], "O2": [6.48, -0.36, 7.38], "O3": [9.84, 4.15, 0.96], "O4": [4.8, 6.81, 7.69], "O5": [5.25, 3.54, -0.12], "O6": [11.4, 9.49, 7.95], "O7": [1.22, 1.02, 10.57], "O8": [0.94, 4.47, 8.99], "O9": [3.06, 2.71, 9.34], "O10": [4.76, 6.53, 3.7], "O11": [6.75, 5.13, 1.15], "O12": [8.39, 1.08, 6.36], "O13": [3.46, 5.29, 9.33], "O14": [11.2, 0.19, 5.59], "O15": [4.84, 10.05, 8.8], "O16": [8.43, 9.53, -0.23], "O17": [0.31, 7.93, 6.27], "O18": [10.52, 5.15, 7.31], "O19": [1.69, 4.62, 3.09], "O20": [1.73, 10.85, 5.32], "O21": [11.64, 9.66, 3.37], "O22": [7.74, 4.56, 10.16], "O23": [7.79, 10.16, 4.8], "O24": [3.38, 1.71, 6.04], "O25": [1.14, 8.69, 1.66], "O26": [3.09, -0.08, 7.99], "O27": [7.16, 10.96, 9.42], "O28": [11.54, 10.78, 1.01], "O29": [11.13, 3.67, 3.34], "O30": [5.88, 9.14, 3.41], "O31": [1.48, 3.14, 5.09], "O32": [8.21, 7.13, 0.59], "O33": [2.55, 6.49, 1.58], "O34": [5.38, 1.32, 9.15], "O35": [4.0, 4.14, 4.92], "O36": [0.9, 0.68, 3.74], "O37": [10.39, 8.42, 1.27], "O38": [9.08, 2.22, 2.79], "O39": [0.43, 2.06, 1.6], "O40": [10.5, 5.2, 9.89], "O41": [5.85, 4.47, 8.34], "O42": [8.43, 3.48, 5.41], "O43": [0.14, 6.98, 8.76], "O44": [8.76, 6.06, 5.4], "O45": [2.18, 11.55, 1.0], "O46": [9.72, 10.61, 9.69], "O47": [0.37, 5.49, 5.24], "O48": [2.37, 10.06, 9.78], "O49": [11.27, 2.87, 10.47], "O50": [2.61, 6.65, 6.09], "O51": [4.87, 4.12, 2.52], "O52": [2.78, 4.05, 7.15], "O53": [8.74, 4.79, 3.16], "O54": [9.83, 7.63, 7.18], "O55": [2.08, 3.88, 0.6], "O56": [8.58, 0.67, 0.89], "O57": [3.46, 8.61, 2.96], "O58": [8.94, 10.24, 7.17], "O59": [8.21, 9.15, 2.38], "O60": [2.93, 8.65, 7.65], "O61": [7.23, 0.16, 3.11], "O62": [4.5, 8.36, 5.51], "O63": [6.49, 4.88, 4.53], "O64": [12.04, 5.45, 0.88], "O65": [10.86, 0.6, 8.24], "O66": [10.53, 2.55, 6.63], "O67": [8.22, 3.13, 7.99], "O68": [8.02, 5.79, 7.86], "O69": [1.38, 7.4, 3.87], "O70": [1.12, 1.52, 7.31], "O71": [4.06, 1.26, -0.15], "O72": [6.72, 2.42, 1.75], "Si73": [2.38, 0.64, 6.76], "Si74": [1.17, 6.89, 5.38], "Si75": [8.08, 4.83, 4.62], "Si76": [5.0, 4.93, 3.92], "Si77": [8.91, 2.57, 6.63], "Si78": [0.38, 11.02, 4.43], "Si79": [1.68, 5.13, 1.58], "Si80": [2.34, -0.01, 11.17], "Si81": [4.96, 5.73, 8.9], "Si82": [11.41, 1.22, 6.86], "Si83": [0.97, 2.71, 0.21], "Si84": [2.16, 7.78, 2.51], "Si85": [0.64, 4.23, 4.26], "Si86": [3.27, 9.99, 8.44], "Si87": [7.87, 1.35, 2.16], "Si88": [11.62, 9.34, 1.76], "Si89": [11.41, 7.98, 7.39], "Si90": [5.91, 3.77, 1.33], "Si91": [10.19, 10.55, 8.15], "Si92": [8.62, 11.03, -0.79], "Si93": [7.47, 4.44, 8.57], "Si94": [5.99, -0.18, 8.91], "Si95": [4.7, 8.15, 3.91], "Si96": [9.28, 6.15, 6.92], "Si97": [3.75, 7.59, 6.74], "Si98": [-0.37, 5.43, 8.9], "Si99": [9.73, 3.69, 2.53], "Si100": [0.83, 0.6, 2.14], "Si101": [4.27, 1.99, 10.14], "Si102": [7.25, 6.03, -0.09], "Si103": [7.87, 10.96, 6.2], "Si104": [8.8, 8.56, 1.0], "Si105": [10.65, 4.21, 11.17], "Si106": [7.23, 10.04, 3.3], "Si107": [2.95, 3.27, 5.77], "Gd108": [2.52, 4.12, 8.73]}}, "gap_in_hse06_ev": 7.45, "gap_in_r2scan_ev": 6.3, "levels": [{"charges": "0/−1", "above_valence_edge_in_hse06_ev": 2.2, "below_conduction_edge_in_hse06_ev": 5.25, "above_valence_edge_in_r2scan_ev": 1.44, "notes_on_hse06": ["Here the spin changes on the atoms beside the Gd, and hardly on the Gd itself."]}], "vertical_levels": [{"from_charge": "0", "to_charge": "−1", "above_valence_edge_in_hse06_ev": 3.93, "below_conduction_edge_in_hse06_ev": 3.52}, {"from_charge": "−1", "to_charge": "0", "above_valence_edge_in_hse06_ev": 1.08, "below_conduction_edge_in_hse06_ev": 6.37}], "states_in_hse06": [{"charge": "0", "unpaired_electrons": 8, "carriers": "on or beside the defect", "lowest_of_the_charges_tried_at_fermi_levels": "below 2.20 eV", "formation_energy_in_r2scan_ev": 2.15, "bonds_of_the_added_Gd": "O at 2.09, O at 2.12, O at 2.15, O at 2.34, O at 2.54 Å", "atoms_with_most_spin": [{"atom": "Gd108", "spin": 6.97}, {"atom": "O52", "spin": 0.86, "from_the_added_atom_angstrom": 2.3, "bonds": "Si at 1.66, Gd at 2.34 Å"}], "other_minima": [{"uncorrected_energy_over_this_in_hse06_ev": 0.33, "unpaired_electrons": 8}], "unpaired_electrons_tried_in_either_method": [8], "starts": {"HSE06": 3, "r²SCAN": 10}, "largest_force_ev_per_angstrom": 0.024, "relaxed_positions_of_atoms_that_moved_over_0.15_angstrom": {"O1": [5.94, 6.51, 10.3], "O2": [6.55, -0.57, 7.44], "O7": [1.42, 1.21, 10.56], "O8": [0.5, 4.42, 8.67], "O9": [3.67, 2.2, 9.0], "O10": [4.97, 6.52, 3.67], "O12": [8.25, 1.22, 6.53], "O13": [3.55, 5.66, 9.64], "O14": [11.3, 0.39, 5.61], "O15": [4.8, 9.86, 8.8], "O16": [8.96, 9.46, -0.03], "O18": [10.17, 5.24, 7.15], "O19": [1.51, 4.57, 3.02], "O21": [11.72, 9.73, 3.52], "O23": [7.89, 10.34, 4.79], "O25": [1.22, 8.75, 1.79], "O26": [3.27, -0.14, 7.86], "O27": [7.27, 10.08, 9.37], "O30": [5.95, 9.17, 3.54], "O32": [8.31, 7.09, 0.77], "O34": [5.95, 0.91, 9.55], "O35": [3.87, 4.23, 4.72], "O37": [10.52, 8.25, 1.66], "O38": [9.1, 2.11, 2.62], "O40": [10.26, 5.13, 9.81], "O41": [5.79, 4.64, 8.49], "O43": [-0.22, 6.97, 8.73], "O44": [8.39, 6.1, 5.32], "O46": [9.75, 10.77, 9.69], "O48": [2.3, 10.16, 9.64], "O50": [2.56, 6.51, 6.21], "O51": [4.78, 4.15, 2.37], "O52": [3.13, 4.0, 7.15], "O54": [9.69, 7.76, 6.89], "O56": [8.29, 0.61, 0.69], "O57": [3.6, 8.56, 2.9], "O58": [9.06, 10.41, 7.14], "O63": [6.42, 4.54, 4.42], "O64": [11.98, 5.52, 0.72], "O65": [11.1, 0.61, 8.31], "O66": [10.51, 2.57, 6.8], "O67": [8.16, 3.36, 7.96], "O68": [7.86, 6.04, 7.89], "O69": [1.55, 7.41, 3.97], "O70": [1.25, 1.62, 7.36], "O71": [4.23, 1.09, -0.09], "Si81": [4.99, 5.97, 9.05], "Si82": [11.52, 1.32, 6.93], "Si88": [11.68, 9.31, 1.94], "Si89": [11.24, 7.99, 7.31], "Si92": [8.71, 10.84, -0.78], "Si93": [7.41, 4.64, 8.6], "Si94": [6.16, -0.6, 9.01], "Si96": [9.01, 6.31, 6.79], "Si98": [-0.71, 5.41, 8.75], "Si101": [4.64, 1.67, 10.12], "Si104": [8.97, 8.47, 1.22], "Gd108": [2.43, 3.92, 9.38]}}, {"charge": "−1", "unpaired_electrons": 7, "carriers": "on or beside the defect", "lowest_of_the_charges_tried_at_fermi_levels": "above 2.20 eV", "formation_energy_in_r2scan_ev": 3.59, "correction_included_in_hse06_ev": 0.23, "bonds_of_the_added_Gd": "O at 2.09, O at 2.14, O at 2.15, O at 2.17, O at 2.83, O at 3.07 Å", "atoms_with_most_spin": [{"atom": "Gd108", "spin": 6.97}], "unpaired_electrons_tried_in_either_method": [7], "starts": {"HSE06": 1, "r²SCAN": 10}, "largest_force_ev_per_angstrom": 0.032, "relaxed_positions_of_atoms_that_moved_over_0.15_angstrom": {"O1": [5.92, 6.47, 10.29], "O2": [6.58, -0.56, 7.47], "O5": [5.41, 3.39, -0.15], "O7": [1.46, 1.23, 10.58], "O8": [0.42, 4.33, 8.74], "O9": [3.69, 2.03, 9.11], "O10": [4.97, 6.52, 3.69], "O12": [8.25, 1.2, 6.47], "O13": [3.53, 5.57, 9.72], "O14": [11.29, 0.4, 5.6], "O15": [4.81, 9.86, 8.79], "O16": [8.98, 9.49, 0.01], "O18": [10.14, 5.21, 7.18], "O19": [1.52, 4.63, 3.01], "O21": [11.67, 9.75, 3.5], "O24": [3.43, 1.75, 5.88], "O25": [1.24, 8.81, 1.78], "O26": [3.32, -0.17, 7.76], "O27": [7.28, 10.02, 9.38], "O32": [8.34, 7.09, 0.71], "O34": [6.01, 0.85, 9.65], "O35": [3.88, 4.18, 4.68], "O37": [10.54, 8.24, 1.64], "O38": [9.15, 2.09, 2.61], "O40": [10.22, 5.14, 9.84], "O41": [5.75, 4.59, 8.49], "O43": [-0.21, 6.92, 8.73], "O44": [8.41, 6.1, 5.31], "O46": [9.74, 10.79, 9.69], "O48": [2.33, 10.23, 9.61], "O51": [4.81, 4.18, 2.35], "O52": [3.01, 4.1, 7.08], "O54": [9.65, 7.73, 6.94], "O56": [8.27, 0.62, 0.68], "O58": [9.09, 10.42, 7.13], "O63": [6.43, 4.55, 4.42], "O64": [11.99, 5.55, 0.71], "O65": [11.15, 0.57, 8.3], "O66": [10.5, 2.53, 6.83], "O67": [8.12, 3.31, 7.95], "O68": [7.8, 5.98, 7.86], "O70": [1.27, 1.59, 7.35], "O71": [4.28, 1.05, 0.06], "Si73": [2.51, 0.71, 6.7], "Si81": [4.93, 5.91, 9.08], "Si82": [11.54, 1.31, 6.93], "Si88": [11.68, 9.33, 1.93], "Si89": [11.22, 7.95, 7.33], "Si92": [8.71, 10.84, -0.77], "Si93": [7.36, 4.59, 8.58], "Si94": [6.19, -0.63, 9.03], "Si96": [8.98, 6.27, 6.81], "Si98": [-0.73, 5.36, 8.77], "Si101": [4.69, 1.61, 10.22], "Si104": [8.99, 8.45, 1.21], "Gd108": [2.48, 3.82, 9.08]}}], "notes_on_the_results": {"warnings": ["HSE06 often shares a hole between two O in silica, as at five of our six sites of Al there, where spin resonance finds it on one."]}}